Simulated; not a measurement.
{"formula": "Mg18Al11", "space_group": "Cm", "property": "orbital make-up of the electronic states", "method": {"name": "r²SCAN, with Löwdin's projections of the states", "program": "our DFT code", "known_error": "In our tests on 61 crystals, our DFT code and VASP agreed within 0.05 eV on a centre and 1 point on a share nine times in ten, but another choice of orbitals often changes a share by 10 to 60% of itself, and typically moves a centre by 0.1 eV, or by 0.3 for an early metal's d and 0.7 for a metal's p."}, "notes": ["Our DFT code projects the states on free atoms' orbitals, made orthogonal by Löwdin's method, and our own script averages over energy, so counts and shares are approximate.", "A shell's centre is the mean energy of the middle 80% of its filled states, over all its element's atoms, and its marks are the means around their 10% and 90% points. Its count includes its share of the bonds, so a formally empty shell has one too.", "Energies are from the Fermi level, and states are counted down to −17 eV. A shell may have gaps between its marks, so its centre is a mean and needn't be a level. Weight in a distant band can pull a mark far out, and the centre too.", "Densities of states are of both spins, and are converged to about 5%, except beside narrow peaks and in dips. Those at the Fermi level are averaged over about 0.1 eV, so beside a steep edge they take in its tail."], "caution": "Some of these results are doubtful; see the notes after them.", "values": {"filled_shells": {"Al 3p": {"electrons_per_atom": 3.1, "centre_eV": -3.14, "lower_mark_eV": -6.4, "upper_mark_eV": -0.8}}, "states_at_the_fermi_level_per_eV_per_atom": 0.3, "mean_states_per_eV_per_atom_in_ranges_from_the_fermi_level": {"−1.5 to 0 eV": 0.35, "−0.3 to 0 eV": 0.34, "0 to 0.3 eV": 0.31, "0 to 1.5 eV": 0.41}, "shares_at_the_fermi_level_percent": {"Al 3p": 37, "the rest": 63}, "states_at_the_fermi_level_per_eV_per_atom_of_its_element": {"Al 3p": 0.29}}, "structure": {"cell": {"a": 10.513, "b": 14.824, "c": 9.092, "beta": 125.17}, "sites": [["Mg", "2a", 0, 0, 0], ["Mg", "2a", 0.0027, 0, 0.3487], ["Mg", "2a", 0.3124, 0, 0.0612], ["Mg", "2a", 0.348, 0, 0.6952], ["Mg", "2a", 0.602, 0, 0.6289], ["Mg", "2a", 0.6325, 0, 0.1656], ["Mg", "4b", 0.0154, 0.3011, 0.6621], ["Mg", "4b", 0.0407, 0.355, 0.3465], ["Mg", "4b", 0.1999, 0.1997, 0.0318], ["Mg", "4b", 0.3309, 0.3269, 0.3492], ["Mg", "4b", 0.3422, 0.3421, 0.7444], ["Mg", "4b", 0.442, 0.1599, 0.9464], ["Al", "2a", 0.8212, 0, 0.5375], ["Al", "4b", 0.0956, 0.0929, 0.7162], ["Al", "4b", 0.1845, 0.1829, 0.5327], ["Al", "4b", 0.2284, 0.4066, 0.9749], ["Al", "4b", 0.2774, 0.0907, 0.348], ["Al", "4b", 0.4997, 0.3173, 0.1615]], "relaxed_in": "r²SCAN", "starting_structure": "a calculated one from the Materials Project"}, "ground_state": {"method": "r²SCAN", "program": "our DFT code", "energy_above_hull_meV_per_atom": 7, "magnetic_order": "none"}, "notes_on_the_results": {"notes": ["Within 1.5 eV of the Fermi level the density of states, per eV and atom and averaged over about 0.1 eV, is highest (0.47) at +0.65 eV. Within 1.5 eV of the Fermi level it is lowest (0.26) at −0.45 eV.", "The rest of the states lies in shells that aren't named, such as most elements' outer s, or in no orbital, as between the atoms. At the Fermi level it is so large that the named shells are a poor description. Most metals' empty p shells aren't projected on, so their neighbours' counts and shares take in part of that weight."]}, "run_times": {"this_property": ["Our DFT code, r²SCAN single point with density of states (29 atoms, 5×5×5 k-mesh, 9×9×9 k-mesh for the density of states): 4.1 min on 16 vCPUs (AMD EPYC)."]}}